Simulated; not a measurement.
{"series": "Core levels after a step on hydroxylated α-Al₂O₃(0001), with 15.3 bridging OH per nm²: Si₂Cl₆ loses one Cl after another, the first as it arrives from the gas", "what_changes": "the number of ligands already lost", "about": "These values are gathered from the members' own records, and the series may have further members that aren't given here. A pair of members is compared in the methods that have both. The methods disagree on it if two put it in opposite orders, each by more than any stated margin, and it's otherwise too close to tell if one is within that margin. Signs are counted likewise. A percentage is null where the mean size is within the margin. Agreement between methods doesn't show that they're right.", "quantities": [{"quantity": "Si 2p3/2 binding energy from the clean face's vacuum level, in eV", "methods_and_checks": ["Plane-wave PAW DFT in VASP 6.6.1, as the difference of total energies with and without a core hole, corrected on a surface for the hole's periodic images. Each functional takes the same structure, which r²SCAN+rVV10 in our DFT code relaxed, mostly from a learned potential's proposal. Each element's binding energies are tied to one measured line, so the functionals' agreement on their size shows little, and it's their changes between members that test them. The runs have a frozen core, and on our test molecules r²SCAN's 2p shifts of Al, Si, P and S were on average 6 to 7% larger than all-electron PySCF's, by up to 0.6 eV, and some metals' were off by as large a share or more. A small shift whose initial- and final-state parts nearly cancel can be off by a larger one. A member with unlike atoms of an element gives the sort that its note names. Unless the quantity names an element, that atom can be of another element from one member to the next, as the one that binds comes first. Outside metals each face has its own zero, its vacuum level, so a change of binding energy between faces includes that of their potentials, and spectra wouldn't show it as it stands. Members can differ in their site and coverage, and their own records have the known errors."], "members": [{"member": "0", "note": "2p3/2 of Si in Cl5Si2, bonded to 2 Cl and Si, and to 3 O of the surface; its own record has a doubt; its sort is unchecked against measurements", "r²SCAN": 106.33, "HSE06": 106.44, "PBEsol": 106.16}, {"member": "1", "note": "2p3/2 of Si in Cl4Si2, bonded to Cl and Si, and to 2 O of the surface; its own record has a doubt; its sort is unchecked against measurements", "r²SCAN": 106.14, "HSE06": 106.22, "PBEsol": 106.01}], "agreement": {"margin": 0.1, "all methods": {"on_each_member's_sign": {"agree": 2, "disagree": 0}, "on_each_pair's_order": {"agree": 1, "disagree": 0}}, "HSE06 against r²SCAN": {"on_each_member's_sign": {"agree": 2, "disagree": 0}, "on_each_pair's_order": {"agree": 1, "disagree": 0}, "mean_difference": 0.095, "mean_absolute_difference_as_percent_of_the_mean_size": 0.1, "mean_absolute_difference_in_changes_between_members_as_percent_of_their_mean_size": 15.8}, "PBEsol against r²SCAN": {"on_each_member's_sign": {"agree": 2, "disagree": 0}, "on_each_pair's_order": {"agree": 1, "disagree": 0}, "mean_difference": -0.15, "mean_absolute_difference_as_percent_of_the_mean_size": 0.1, "mean_absolute_difference_in_changes_between_members_as_percent_of_their_mean_size": 21.1}}}, {"quantity": "Cl 2p3/2 binding energy from the clean face's vacuum level, in eV", "methods_and_checks": ["Plane-wave PAW DFT in VASP 6.6.1, as the difference of total energies with and without a core hole, corrected on a surface for the hole's periodic images. Each functional takes the same structure, which r²SCAN+rVV10 in our DFT code relaxed, mostly from a learned potential's proposal. Each element's binding energies are tied to one measured line, so the functionals' agreement on their size shows little, and it's their changes between members that test them. The runs have a frozen core, and on our test molecules r²SCAN's 2p shifts of Al, Si, P and S were on average 6 to 7% larger than all-electron PySCF's, by up to 0.6 eV, and some metals' were off by as large a share or more. A small shift whose initial- and final-state parts nearly cancel can be off by a larger one. A member with unlike atoms of an element gives the sort that its note names. Unless the quantity names an element, that atom can be of another element from one member to the next, as the one that binds comes first. Outside metals each face has its own zero, its vacuum level, so a change of binding energy between faces includes that of their potentials, and spectra wouldn't show it as it stands. Members can differ in their site and coverage, and their own records have the known errors."], "members": [{"member": "0", "note": "2p3/2 of Cl in Cl5Si2, bonded to Si; the mean of 3 at 202.45 and 2 at 203.34 in r²SCAN; its own record has a doubt; its sort is unchecked against measurements", "r²SCAN": 202.81, "HSE06": 202.76, "PBEsol": 202.83}, {"member": "1", "note": "2p3/2 of Cl in Cl4Si2, bonded to Si; the mean of 1 at 203.57 and 3 at 204.39 in r²SCAN; its own record has a doubt; its sort is unchecked against measurements", "r²SCAN": 204.18, "HSE06": 204.17, "PBEsol": 204.14}], "agreement": {"margin": 0.1, "all methods": {"on_each_member's_sign": {"agree": 2, "disagree": 0}, "on_each_pair's_order": {"agree": 1, "disagree": 0}}, "HSE06 against r²SCAN": {"on_each_member's_sign": {"agree": 2, "disagree": 0}, "on_each_pair's_order": {"agree": 1, "disagree": 0}, "mean_difference": -0.03, "mean_absolute_difference_as_percent_of_the_mean_size": 0.0, "mean_absolute_difference_in_changes_between_members_as_percent_of_their_mean_size": 2.9}, "PBEsol against r²SCAN": {"on_each_member's_sign": {"agree": 2, "disagree": 0}, "on_each_pair's_order": {"agree": 1, "disagree": 0}, "mean_difference": -0.01, "mean_absolute_difference_as_percent_of_the_mean_size": 0.0, "mean_absolute_difference_in_changes_between_members_as_percent_of_their_mean_size": 4.4}}}, {"quantity": "shift from the substrate's own line, of a surface atom that the species has changed, in eV", "methods_and_checks": ["Plane-wave PAW DFT in VASP 6.6.1, as the difference of total energies with and without a core hole, corrected on a surface for the hole's periodic images. Each functional takes the same structure, which r²SCAN+rVV10 in our DFT code relaxed, mostly from a learned potential's proposal. Each element's binding energies are tied to one measured line, so the functionals' agreement on their size shows little, and it's their changes between members that test them. The runs have a frozen core, and on our test molecules r²SCAN's 2p shifts of Al, Si, P and S were on average 6 to 7% larger than all-electron PySCF's, by up to 0.6 eV, and some metals' were off by as large a share or more. A small shift whose initial- and final-state parts nearly cancel can be off by a larger one. A member with unlike atoms of an element gives the sort that its note names. Unless the quantity names an element, that atom can be of another element from one member to the next, as the one that binds comes first. Outside metals each face has its own zero, its vacuum level, so a change of binding energy between faces includes that of their potentials, and spectra wouldn't show it as it stands. Members can differ in their site and coverage, and their own records have the known errors."], "members": [{"member": "0", "note": "1s of surface O bonded to 2 Al, and to Si of the species; its own record has a doubt; its sort is unchecked against measurements", "r²SCAN": 0.27, "HSE06": 0.29, "PBEsol": 0.26}, {"member": "1", "note": "1s of surface O bonded to 2 Al, and to Si of the species; its own record has a doubt; its sort is unchecked against measurements", "r²SCAN": 0.82, "HSE06": 0.83, "PBEsol": 0.78}], "agreement": {"margin": 0.1, "all methods": {"on_each_member's_sign": {"agree": 2, "disagree": 0}, "on_each_pair's_order": {"agree": 1, "disagree": 0}}, "HSE06 against r²SCAN": {"on_each_member's_sign": {"agree": 2, "disagree": 0}, "on_each_pair's_order": {"agree": 1, "disagree": 0}, "mean_difference": 0.015, "mean_absolute_difference_as_percent_of_the_mean_size": 2.8, "mean_absolute_difference_in_changes_between_members_as_percent_of_their_mean_size": 1.8}, "PBEsol against r²SCAN": {"on_each_member's_sign": {"agree": 2, "disagree": 0}, "on_each_pair's_order": {"agree": 1, "disagree": 0}, "mean_difference": -0.025, "mean_absolute_difference_as_percent_of_the_mean_size": 4.6, "mean_absolute_difference_in_changes_between_members_as_percent_of_their_mean_size": 5.5}}}]}